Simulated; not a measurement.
{"formula": "CuPuF6", "space_group": "P-1", "property": "magnetic ground state among collinear orders", "method": {"name": "r²SCAN+U (U = 1 eV on Pu)", "program": "dft", "known_error": "Our tests don't give its error for the magnetic order of a compound of Np or Pu, and it can choose the wrong order, or give one to a crystal that really has none."}, "notes": ["The moments are spins alone, and a site's is that within a sphere whose radius is about 0.4 of its atom's shortest bond.", "A label such as F2 counts that element's sites, in the structure's order.", "The values with spin–orbit coupling rest on a further run, with no atom moved and the spins started along c. All the others leave it out. A small change in an actinide's spin doesn't show that the coupling matters little.", "The moments on plutonium are the spins alone, without the orbital moment, which opposes the spin and is usually as large or larger. The real moments on plutonium, and their order, may be quite different, or they may vanish."], "caution": "Some of these results are doubtful; see the notes after them.", "structure": {"cell": {"a": 5.186, "b": 5.321, "c": 5.585, "alpha": 65.83, "beta": 65.51, "gamma": 61.39}, "sites": [["Cu", "1a", 0, 0, 0], ["Pu", "1h", 0.5, 0.5, 0.5], ["F", "2i", 0.1008, 0.4068, 0.7431], ["F", "2i", 0.2311, 0.898, 0.2412], ["F", "2i", 0.3586, 0.7821, 0.7654]], "relaxed_in": "r²SCAN+U (U = 1 eV on Pu)", "starting_structure": "a calculated one from the Open Quantum Materials Database"}, "values": {"magnetic_order": "antiferromagnetic", "kind_of_order_is_decided_in_this_method": false, "net_moment_μB_per_formula_unit": 0.0, "site_moments_μB": {"Cu": [0.79, -0.79], "Pu": [3.48, -3.48], "F2": [0.04, -0.04], "F3": [0.05, -0.05]}, "with_spin_orbit": {"sizes_of_spin_moments_μB": {"Cu": 0.79, "Pu": 3.32}}, "without_it_on_the_same_k_points": {"sizes_of_spin_moments_μB": {"Cu": 0.79, "Pu": 3.48}}, "list_of_orders": [{"order": "the ground state's order (spins opposed in none of the Cu–Pu pairs at 3.86 Å, all at 3.89 Å and all at 4.01 Å)", "energy_meV_per_magnetic_atom": -12.9}, {"order": "spins opposed in none of the Cu–Pu pairs at 3.86 Å, all at 3.89 Å and none at 4.01 Å", "energy_meV_per_magnetic_atom": -9.5}, {"order": "spins opposed in half of the Cu–Pu pairs at 3.86 Å, half at 3.89 Å, half at 4.01 Å and all of the Cu–Cu pairs at 5.15 Å", "energy_meV_per_magnetic_atom": -9.4}, {"order": "parallel spins", "energy_meV_per_magnetic_atom": 0}]}, "ground_state": {"method": "r²SCAN+U", "program": "dft", "energy_above_hull_meV_per_atom": 77}, "notes_on_the_results": {"notes": ["A second start reached a lower form with another magnetic state, so the kind of order isn't decided.", "By their coarse meshes of k-points, the list's energies can be several meV off.", "The crystal's relaxation began in space group R-3 with 8 atoms in the primitive cell, and didn't keep that symmetry.", "Started from a learned potential's guess instead, DFT relaxes the crystal into another form, with space group P-1 and 14.74 Å³ per atom, which is 3 meV per atom lower. That form is ferrimagnetic, with moments of up to 3.46 μB within atomic spheres.", "Spins are parallel out to 3.86 Å, and opposed in all of the Cu–Pu pairs at 3.88 Å and in all at 4.01 Å. The spins form alternating (1 0 −1) layers, 2.9 Å apart. The pairs that F bridges at over 140° are Cu–F–Pu at 3.88 Å (141°), all opposed.", "This is the lowest state found from 12 collinear starts. The list's distances and energies, per Cu or Pu atom, are from rougher runs with fewer k-points, on the structure relaxed from parallel spins. With the two compared states relaxed and with the full k-points, this state lies 13.2 meV per Cu or Pu atom below parallel spins. The list leaves out further states, from −9.3 up.", "The electrons with a U may settle in several states, and this is the lowest that a search found in this cell. The orbitals with a U have less symmetry than the starting structure, and the atoms were free to follow. An order of f orbitals can distort a crystal far more here than it really does.", "The crystal has moments on Cu, which has no U, and in our tests on such compounds the gap in r²SCAN+U was typically a third of HSE06's."]}}